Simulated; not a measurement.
{"formula": "Cs3HoY2Se6", "space_group": "C2/m", "property": "relaxed structure and formation energy", "method": {"name": "r²SCAN+rVV10", "program": "our DFT code"}, "notes": ["A learned potential took the relaxation's first steps, and DFT finished it. No distortion of lower symmetry was looked for, except any that an order of spins or orbitals brings, so the crystal may be unstable against one.", "The hull is built from a list of measured and predicted phases of these elements, in the same method. Most of those were relaxed by a learned potential and then loosely by DFT, which in a few left the potential's cell as it was.", "A label such as Cs1 counts that element's sites, in the structure's order.", "The formation energy is relative to bcc Cs, hcp Ho (taken without spin, though weak 5d moments would lower that metal by about 20 meV per atom in r²SCAN with 4f frozen), hcp Y (ferromagnetic in r²SCAN+rVV10, unlike the real metal; the moments lower that metal by about 40 meV per Y atom) and trigonal Se.", "Our list of phases has no other structure of this formula, so none was compared.", "Ho is calculated as trivalent, with its 4f electrons held in the core, so their moment and levels are left out. Its PAW file is pslibrary's, regenerated with an added f projector that was set by agreement with VASP.", "Holding 4f in the core leaves false steps in formation energy from one lanthanide to the next. The energy above the hull mostly cancels these steps. A frozen 4f shell overstates the lanthanides' contraction. In our r²SCAN tests against measured cells, insulators' volumes were typically 2% too large with Pr or Nd and 1 to 2% too small with Dy to Tm, against 0.5% too large with Y, La or Lu.", "The gap in r²SCAN+rVV10 is usually too narrow, but the 4f levels that are left out, above all Pr's and Tb's, can really lie inside a wide gap, and make the real one narrower still."], "structure": {"cell": {"a": 7.282, "b": 12.614, "c": 8.657, "beta": 106.28}, "sites": [["Cs", "2a", 0, 0, 0], ["Cs", "4g", 0, 0.3329, 0], ["Ho", "2d", 0, 0.5, 0.5], ["Y", "4h", 0, 0.1666, 0.5], ["Se", "4i", 0.2307, 0, 0.6868], ["Se", "8j", 0.2279, 0.3342, 0.6865]], "relaxed_in": "r²SCAN+rVV10", "before_relaxation": {"source": "a calculated one from the Alexandria database", "space_group": "C2/m", "cell": {"a": 7.384, "b": 12.79, "c": 8.724, "beta": 106.38}, "sites": [["Cs", "2a", 0, 0, 0], ["Cs", "4g", 0, 0.3329, 0], ["Ho", "2d", 0, 0.5, 0.5], ["Y", "4h", 0, 0.1666, 0.5], ["Se", "4i", 0.23, 0, 0.6857], ["Se", "8j", 0.2278, 0.3341, 0.6855]]}}, "values": {"formation_energy_eV_per_atom": -2.043, "energy_above_hull_meV_per_atom": 1, "band_gap_eV": 2.12, "gap_is_direct": false, "least_direct_gap_eV": 2.55, "density_g_per_cm3": 5.29, "volume_Å3_per_atom": 31.8, "magnetic_order_without_4f_moments": "none", "dimensions_of_bonding": 3, "is_polar": false, "nearest_neighbours_Å": {"Ho–Se": 2.87, "Y–Se": 2.89, "Cs–Se": 3.56}, "neighbours": {"Cs1": "6 Se (4 at 3.56 and 2 at 3.57 Å)", "Cs2": "6 Se (4 at 3.56 and 2 at 3.57 Å)", "Ho": "6 Se at 2.87 Å [HoSe₆ octahedron, angles 86 to 94°]", "Y": "6 Se at 2.89 Å [YSe₆ octahedron, angles 86 to 94°]", "Se1": "1 Ho at 2.87 Å, 2 Y at 2.89 Å and 3 Cs (2 at 3.56 and 1 at 3.57 Å)", "Se2": "1 Ho at 2.87 Å, 2 Y at 2.89 Å and 3 Cs (2 at 3.56 and 1 at 3.57 Å)"}, "lowest_mixture_of_other_formulas": [{"formula": "CsYSe2", "space_group": "R-3m", "share_of_atoms": 0.667, "formation_energy_eV_per_atom": -2.045, "structure_is_by_analogy": true}, {"formula": "CsHoSe2", "space_group": "P6_3/mmc", "share_of_atoms": 0.333, "formation_energy_eV_per_atom": -2.042, "structure_is_by_analogy": true}], "energy_above_that_mixture_meV_per_atom": 1}, "notes_on_the_results": {"notes": ["Through its 6 Se, Ho shares edges with 6 Y. Through its 6 Se, Y shares edges with 3 Ho and 3 Y. That count leaves out Cs.", "No moments survive from a start with parallel spins.", "The band gap is indirect, from Γ to the zone-boundary point k = (0.5, 0.5, −0.5). The least direct gap lies at a point near k = (0.51, 0.3, −0.45). Here k is in the reciprocal axes of the conventional cell."], "on_the_method": {"known_error": "On compounds with a large volume per atom in our tests, it missed measured formation enthalpies by 0.06 eV per atom and volumes by 1.7% on average. Its competing phases and elements may have used any of our builds. Put on one zero, their energies agreed within 0.13 meV per atom in nine of ten, but about one magnetic run in fifty ended in another state."}}, "run_times": {"relaxation_and_ground_state": ["The learned potential PET-OMat, first guess at the structure, which DFT may not use (12 atoms): 9 s on 4 vCPUs (AMD EPYC).", "Our DFT code, r²SCAN+rVV10 single point (12 atoms, 30 k-points, spin-polarised): 26 s on 4 vCPUs (Intel Xeon).", "Our DFT code, r²SCAN+rVV10 single point (12 atoms, 100 k-points): 13 s on 16 vCPUs (Intel Xeon).", "Our DFT code, r²SCAN+rVV10 relaxation (12 atoms, 30 k-points, 4 steps): 10 s on 16 vCPUs (Intel Xeon).", "Our DFT code, r²SCAN+rVV10 single point with band energies, 3 runs (12 atoms, 30 k-points): from 12 s (bands at 77 k-points) to 17 s (bands at 61 k-points) on 16 vCPUs (Intel Xeon), summing to 44 s.", "Together these used 20 vCPU-minutes."]}}